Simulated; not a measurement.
{"formula": "Pt4B", "space_group": "R-3m", "property": "vacancy", "of": {"defect": "Pt vacancy", "site": ["Pt", "6c", 0, 0, 0.0873], "charge": 0}, "method": {"name": "r²SCAN supercell, relaxed in a fixed cell", "program": "dft", "known_error": "In 25 pure metals the vacancy's energy was 0.3 eV from the measured one on average and up to 1.1 eV off; no alloy or metallic compound was checked, and of magnetic compounds only two oxides, whose O vacancies were 0.3 and 0.9 eV too high."}, "notes": ["It is in a supercell of 60 atoms that repeats every 10.0 Å.", "An element's sites are numbered in the order in which the structure lists them.", "The values leave out spin–orbit coupling."], "caution": "Some of these results are doubtful; see the notes after them.", "structure": {"cell": {"a": 5.558, "c": 15.843}, "sites": [["Pt", "6c", 0, 0, 0.0873], ["Pt", "18h", 0.1663, 0.8337, 0.2427], ["B", "6c", 0, 0, 0.3344]], "relaxed_in": "r²SCAN", "starting_structure": "a guess, made by putting other elements into another crystal's structure, and relaxing or resizing it with learned potentials"}, "values": {"formation_energy_with_its_atom_put_in_its_element_eV": 0.81, "the_same_with_no_atom_moved_eV": 0.94, "element_as": "fcc Pt (space group Fm-3m)", "change_of_net_moment_muB": 0.0}, "ground_state": {"method": "r²SCAN", "program": "dft", "energy_above_hull_meV_per_atom": 25, "magnetic_order": "none"}, "notes_on_the_results": {"notes": ["Of the sites that DFT relaxed, the cheapest is Pt1.", "Relaxing moves the nearest atoms: 10 Pt by between 0.04 Å inwards and 0.14 Å outwards.", "A learned potential (PET-OMat) gave DFT its first guesses. It also pushed the atoms around this vacancy to look for other minima, and the lowest that it reached in that way led DFT to a higher form. Also relaxed: Pt1 from a pushed guess, 0.09 eV higher (its largest move is B's 1.55 Å and its shortest new contact is B–Pt at 2.06 Å); Pt2, 0.41 eV higher (its largest move is Pt's 0.15 Å). Part of that comparison is only on the relaxation's coarser k-points.", "The crystal lies above a mixture that has elemental Pt, so Pt's chemical potential in it may be above the element's, which would raise the energy by as much.", "The remaining notes are on the crystal's structure and ground state.", "Another structure of this formula, one from our own calculations in space group Pmma, lies 8 meV per atom below the crystal."]}, "run_times": {"this_property": ["The learned potential PET-OMat, relaxations of a supercell with a vacancy (59 atoms, 2 defect positions): 53 s on 16 vCPUs (AMD EPYC).", "r²SCAN relaxation in a fixed cell, 4 runs (3×3×3 k-mesh, 4 steps): from 61 s to 2.0 min (both of those: 59 atoms) on 16 vCPUs, summing to 6.5 min.", "r²SCAN single point, 11 runs: from 38 s (10 atoms, 1,080 k-points) to 9.5 min (59 atoms, 180 k-points) on 16 vCPUs (Intel Xeon), summing to 43 min.", "r²SCAN single point (10 atoms, 162 k-points): 47 s on 4 vCPUs (Intel Xeon).", "Together these used 14 vCPU-hours.", "Its runs, timed or not, include those on the perfect crystal, but not any shared ones behind its element's energy."]}}